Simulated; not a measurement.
{"step": "Mo(NH)Br* → Mo(NH)* + Br*", "face": "β-Mo₂N(001)", "about": "Part of a network of reactions for the thermal atomic layer deposition of Mo2N on itself. The slab was cut from the crystal at rev-vdW-DF2's lattice (a = 4.244, c = 7.987 Å), and is 10.3 Å thick, with its lowest 67% of atoms held and Mo and N outermost. In rev-vdW-DF2 it had the lowest surface energy of 12 endings with the film's own formula, of 8 low-index faces that aren't polar, each in its smallest cell. In rev-vdW-DF2's tests of this slab with Cl, CO and an adatom, a finer k-mesh than the energies' moved an energy of adsorption by up to 0.03 eV (1.3%), a wider cell (where the site was the same) by 0.01 eV (0.4%), and more held layers by 0.01 eV (0.6%), where the percentages are of those energies' mean size. In rev-vdW-DF2 3.5% of the bulk crystal's phonon modes are imaginary, down to 125i cm⁻¹, so it may distort, though this slab didn't. By that functional's static energies this ending would take up more N wherever the film is stable, so a lone fragment here binds to a face that would probably be partly covered. Vibrations are taken on a rigid slab, so by the reduced mass the stretch of a bond to one of its N, other than H's, can be a quarter or more too low. The film is taken to be this form of the crystal, though it may grow in another, or be amorphous.", "method": "Plane-wave PAW DFT in our DFT code. rev-vdW-DF2 made the structures and vibrations, from starts that learned potentials proposed, and r²SCAN+rVV10, optB88-vdW and RPBE are single points on those structures. optB88-vdW is close kin to rev-vdW-DF2, so their agreement shows little, and RPBE has no dispersion, so it binds large fragments too weakly. A star marks what is adsorbed. Each fragment is alone in its cell on a clean face, where a film that grows is crowded and rough. Energies are electronic, with no zero-point energy unless they say so. The slab is Mo72N36, with its lowest 72 atoms held, in a cell of 1.08 nm² by 25 Å, with a dipole correction. Its k-mesh is 2×2 shifted for structures and 3×3 shifted for energies, which are extrapolated from a Gaussian smearing of 0.2 eV. Each energy had a search for lower electronic states. rev-vdW-DF2's also tested for a magnet, and the other methods have spin only where it found one. Wavenumbers are with the slab held still, so by the reduced mass the stretch of a bond to one of its atoms is too low, by up to about half where that atom is much the lighter. Reactants and products are each at their lowest found, and apart, from runs that aren't among those timed here. Atoms count as bonded within 1.22 times the sum of their covalent radii plus 0.1 Å, and hollows of different stacking aren't told apart.", "search": "The learned potential PET-MAD began 18 scans and 40 guesses with the bonds half made, and refined the lowest, which it also tried at 24 other places. Another learned potential climbed from 32 copies of the lowest tops. DFT tried 5 of the lowest paths, and a lower one may exist. Moves between sites and conformers are taken to be faster than the step. One calculator jumped between all these structures, which is the likely cause of any warning on its trajectory's energy.", "known_errors": ["Against 15 barriers of small molecules on Ru, Rh, Ir and NiAl, derived from measurements (three are those of functionals that match molecular beams, one of them RPBE), the mean absolute error was 0.41 eV (46% of the mean size) in rev-vdW-DF2, 0.50 (55%) in r²SCAN+rVV10, 0.35 (39%) in optB88-vdW and 0.16 (18%) in RPBE. On average rev-vdW-DF2 put the 7 from the gas 0.56 eV (77%) too low, the 5 splittings on the surface 0.29 eV (31%) too low and the 3 recombinations 0.28 eV (22%) too high. In rev-vdW-DF2, 29 differences between them of over 0.2 eV (0.87 on average) were 58% off, and 86% had the right sign. So rev-vdW-DF2 missed our pass mark (0.2 eV and 25%, with differences under 50% off and 85% right in sign). RPBE met it. Trends between faces are barely tested. No measured case had a halogen, a precursor or a large ligand, or was on Mo or a silicide.", "In all 26 whole reactions that were checked against tabulated enthalpies (of metal halides, carbonyls and RuO₄), all four methods put the way from the gaseous precursor to the film too far uphill, by a mean 1.6 to 1.9 eV a molecule (47% to 57% of the mean size). Their spread doesn't show this error, and how it's shared among the steps is unknown.", "A random 162 steps were searched again on PET-MAD alone, about three times as hard and from another seed. In rev-vdW-DF2 its top was over 0.1 eV lower (about 14% of a typical barrier) in 24, and that much higher in 11. Only 10 of the lower ones were converged saddles that lead to the products, and those were at most 0.5 eV lower.", "As a test of the program alone, VASP made r²SCAN+rVV10 single points on the same structures for 1099 steps of smaller fragments without spin. Its barriers differed from our DFT code's by a mean 0.004 eV (0.6% of their mean size), and by at most 0.03."], "outcome": "The top is a saddle that was converged on DFT's forces, with a negative curvature along its mode. DFT relaxations from its two sides gave the structures before and after it. Those could stop at 0.05 eV/Å, so either may be a shelf and no true minimum.", "top_above_the_reactants_eV": {"rev-vdW-DF2": 0.74, "r²SCAN+rVV10": 0.82, "optB88-vdW": 0.74, "RPBE": 0.84, "range": "0.10 eV, 13% of their mean size (0.08 eV without RPBE)"}, "reaction_energy_eV": {"rev-vdW-DF2": 0.62, "r²SCAN+rVV10": 0.72, "optB88-vdW": 0.64, "RPBE": 0.79, "range": "0.17 eV, 25% of their mean size (0.10 eV without RPBE)", "signs": "agree"}, "rates": {"about": "By transition-state theory, at kT/h over the highest in free energy of the top and the two sides, with no tunnelling, diffusion or count of equivalent paths. Where two fragments meet, a constant is per site, and is to be multiplied by both coverages. The adsorbate's atoms vibrate harmonically on a rigid slab, with imaginary modes and those under 50 cm⁻¹ raised to that, which understates the entropy of what is loosely bound.", "°C": [200, 300, 400], "forward": {"rev-vdW-DF2_zero_point_change_to_the_top_eV": -0.03, "rev-vdW-DF2_prefactor_over_the_top_at_300_°C_per_s": "6.2e+12", "log10_rate_constant_per_s": {"rev-vdW-DF2": [5.2, 6.5, 7.5], "r²SCAN+rVV10": [4.3, 5.8, 6.9], "optB88-vdW": [5.2, 6.6, 7.5], "RPBE": [4.2, 5.7, 6.8], "range": [1.0, 0.9, 0.7], "range_without_RPBE": [0.9, 0.8, 0.6]}}, "backward": {"rev-vdW-DF2_zero_point_change_to_the_top_eV": 0.0, "rev-vdW-DF2_prefactor_over_the_top_at_300_°C_per_s": "1.4e+12", "log10_rate_constant_per_s": {"rev-vdW-DF2": [11.0, 11.2, 11.3], "r²SCAN+rVV10": [11.1, 11.3, 11.4], "optB88-vdW": [11.1, 11.3, 11.4], "RPBE": [11.7, 11.8, 11.9], "range": [0.7, 0.6, 0.6], "range_without_RPBE": [0.1, 0.1, 0.1]}}}, "in_rev-vdW-DF2": {"apart": {"Mo(NH)Br*": "Mo to 4 Mo; Br to 1 Mo; N to 1 Mo", "Mo(NH)*": "Mo to 4 Mo; N to 1 Mo", "Br*": "Br to 4 Mo"}, "along_the_path": {"before": {"eV_against_the_top_on_the_structures_mesh": -0.75, "parting_Mo1–Br2_Å": 2.52, "bonded": "Mo to 4 Mo; Br to 1 Mo; N to 1 Mo"}, "top": {"eV_against_the_top_on_the_structures_mesh": 0.0, "parting_Mo1–Br2_Å": 3.71, "bonded": "Mo to 4 Mo; Br to 2 Mo; N to 1 Mo"}, "after": {"eV_against_the_top_on_the_structures_mesh": -0.02, "parting_Mo1–Br2_Å": 4.02, "bonded": "Mo to 4 Mo; Br to 4 Mo; N to 1 Mo"}}, "at_the_top": {"bonds_to_the_slab_Å": {"Mo1–Mo(s)": [2.59, 2.63, 2.73, 2.78], "Br2–Mo(s)": [2.7, 2.76], "N3–Mo(s)": [2.04]}, "own_bonds_Å": {"Mo1–N3": 1.87, "N3–H4": 1.03}, "bader_charge_e": -0.83, "bader_charges_e": {"Mo1": 0.5, "Br2": -0.55, "N3": -1.15, "H4": 0.38}, "work_function_eV": {"clean": 4.15, "with_it": 3.97}, "d_band_centre_of_the_bonded_atoms_when_clean_eV": -0.31, "largest_move_of_a_slab_atom_Å": 0.16, "wavenumbers_cm-1": "26 61 96 116 138 142 168 335 431 596 716 3356", "structure_Å": "Mo1 0.00 0.00 1.46; Br2 -2.33 -2.86 1.90; N3 1.26 1.34 1.80; H4 1.57 1.93 2.58; Mo(s) 1.49 1.55 -0.21; Mo(s) -1.55 -1.49 -0.30; Mo(s) -1.42 1.46 -0.21; Mo(s) 1.44 -1.35 -0.22; Mo(s) -1.58 -4.41 -0.25"}}, "doubts": ["Some of these results are doubtful; see the notes after them."], "notes_on_the_results": {"doubts": ["Mo(NH)* had the program's warning on its electronic state: density in vacuum.", "On a rigid slab the saddle has no imaginary mode, so its lowest one is left out of the rates.", "The top had the program's warning on its electronic state: density in vacuum."]}, "run_times": ["a search for a fragment's poses with the learned potential PET-MAD (112 atoms): 797 s on 16 vCPUs (Intel Xeon).", "a search for a step's saddles with the learned potential PET-MAD (112 atoms): 1,206 s on 16 vCPUs (Intel Xeon).", "rev-vdW-DF2 search for a saddle and its ends in our DFT code, with the learned potential PET-MAD choosing the steps, 2 runs (112 atoms): 2,888 to 3,520 s each on 16 vCPUs (AMD EPYC, Intel Xeon).", "rev-vdW-DF2 relaxation of a slab in our DFT code (108 atoms): 56 s on 16 vCPUs (AMD EPYC).", "rev-vdW-DF2 single point on a slab in our DFT code, with a search for lower electronic states, 3 runs (108 to 112 atoms): 35 to 1,709 s each on 16 vCPUs (AMD EPYC, Intel Xeon).", "r²SCAN+rVV10 single point on a slab in our DFT code, with a search for lower electronic states, 2 runs (108 to 112 atoms): 332 to 441 s each on 16 vCPUs (Intel Xeon).", "optB88-vdW single point on a slab in our DFT code, with a search for lower electronic states, 2 runs (108 to 112 atoms): 90 to 247 s each on 16 vCPUs (AMD EPYC, Intel Xeon).", "RPBE single point on a slab in our DFT code, with a search for lower electronic states, 2 runs (108 to 112 atoms): 160 to 180 s each on 16 vCPUs (Intel Xeon).", "searches for saddles and their ends with a learned potential, and not DFT (112 atoms): 53 s on one shared H100.", "rev-vdW-DF2 force constants of an adsorbate by finite differences in our DFT code (112 atoms): 453 s on 16 vCPUs (AMD EPYC)."]}